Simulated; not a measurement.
{"formula": "La2Rh3AlSi4", "space_group": "P-4m2", "property": "plasma frequency and Fermi velocity", "method": {"name": "r²SCAN", "program": "The DFT code and BoltzTraP2 26.3.1", "known_error": "In our tests on 28 metals, its plasma frequencies missed the measured ones by 13% in the median and were mostly too high, most of all in the magnets Fe and FeSn, at 1.7 and 2.6 times the measured."}, "notes": ["BoltzTraP2 interpolated the bands from 720 irreducible k-points. The sums over the Fermi surface are at 300 K, without spin–orbit coupling. The plasma frequency is Drude's, unscreened. All electrons are taken to have one mean free path λ, which isn't calculated. Correlations that make electrons heavier are left out."], "values": {"plasma_frequency_eV": 4.14, "rms_fermi_velocity_1e5_m_per_s": 4.89, "resistivity_times_mean_free_path_1e-16_ohm_m2": 14.7, "lowest_plasma_frequency_eV": 2.46, "highest_plasma_frequency_eV": 4.77, "resistivity_times_mean_free_path_along_best_axis_1e-16_ohm_m2": 11.5, "resistivity_times_mean_free_path_along_worst_axis_1e-16_ohm_m2": 33.9}, "structure": {"cell": {"a": 4.19, "c": 10.227}, "sites": [["La", "2g", 0, 0.5, 0.2579], ["Rh", "1a", 0, 0, 0], ["Rh", "2g", 0, 0.5, 0.619], ["Al", "1b", 0.5, 0.5, 0], ["Si", "1c", 0.5, 0.5, 0.5], ["Si", "1d", 0, 0, 0.5], ["Si", "2g", 0, 0.5, 0.8585]], "relaxed_in": "r²SCAN", "starting_structure": "a calculated one from the Alexandria database"}, "ground_state": {"method": "r²SCAN", "program": "dft", "energy_above_hull_meV_per_atom": 70, "magnetic_order": "none"}, "notes_on_the_results": {"notes": ["The plasma frequency is 4.77 eV in the ab plane and 2.46 along c, with a root mean square of 4.14. On their own k-mesh, these sums have 0.49 states per eV and atom at the Fermi level.", "The resistivity times λ is 11.5 × 10⁻¹⁶ Ω m² in the ab plane and 33.9 along c, with a harmonic mean of 14.7."]}, "run_times": {"this_property": ["r²SCAN single point with band energies (10 atoms, 256 k-points, bands at 50 k-points): 19 s on 4 vCPUs (AMD EPYC).", "r²SCAN single point with band energies, 6 runs (10 atoms, 256 k-points): from 10 s (bands at 126 k-points) to 32 s (bands at 720 k-points) on 16 vCPUs (AMD EPYC), summing to 1.9 min.", "BoltzTraP2, band interpolation and Boltzmann transport, 4 runs (10 atoms, 7 bands): from 4 s (50 irreducible k-points) to 8 s (720 irreducible k-points) on 4 vCPUs (AMD EPYC), summing to 20 s.", "Together these used 34 vCPU-minutes."]}}